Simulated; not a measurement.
{"formula": "Ba2Pd6PtGe", "space_group": "C2/m", "property": "orbital make-up of the electronic states", "method": {"name": "r²SCAN, with Löwdin's projections of the states", "program": "our DFT code", "known_error": "In our tests on 61 crystals, our DFT code and VASP agreed within 0.05 eV on a centre and 1 point on a share nine times in ten, but another choice of orbitals often changes a share by 10 to 60% of itself, and typically moves a centre by 0.1 eV, or by 0.3 for an early metal's d and 0.7 for a metal's p."}, "notes": ["Our DFT code projects the states on free atoms' orbitals, made orthogonal by Löwdin's method, and our own script averages over energy, so counts and shares are approximate.", "A shell's centre is the mean energy of the middle 80% of its filled states, over all its element's atoms, and its marks are the means around their 10% and 90% points. Its count includes its share of the bonds, so a formally empty shell has one too.", "Energies are from the Fermi level, and states are counted down to −12 eV, or −17 for Ba 5p, Ge 4s and Ge 4p. A shell may have gaps between its marks, so its centre is a mean and needn't be a level. Weight in a distant band can pull a mark far out, and the centre too.", "Densities of states are of both spins, and are converged to about 5%, except beside narrow peaks and in dips. Those at the Fermi level are averaged over about 0.1 eV, so beside a steep edge they take in its tail.", "The rest of the states lies in shells that aren't named, such as most elements' outer s, or in no orbital, as between the atoms. Most metals' empty p shells aren't projected on, so their neighbours' counts and shares take in part of that weight.", "The empty d shell of Ba is projected on for the shares, and not for the counts.", "The d shell of Ba is wide enough to take in part of the neighbours' states, so its weight at the Fermi level can be too high.", "These states are calculated without spin–orbit coupling, which would split Ba 5p and Pt 5d."], "values": {"filled_shells": {"Ba 5p": {"electrons_per_atom": 6.0, "centre_eV": -13.09, "lower_mark_eV": -13.2, "upper_mark_eV": -12.5}, "Pd 4d": {"electrons_per_atom": 9.4, "centre_eV": -2.49, "lower_mark_eV": -4.1, "upper_mark_eV": -1.0}, "Pt 5d": {"electrons_per_atom": 9.2, "centre_eV": -2.29, "lower_mark_eV": -4.2, "upper_mark_eV": -0.7}, "Ge 4s": {"electrons_per_atom": 1.5, "centre_eV": -9.06, "lower_mark_eV": -9.6, "upper_mark_eV": -3.3}, "Ge 4p": {"electrons_per_atom": 2.7, "centre_eV": -3.38, "lower_mark_eV": -5.5, "upper_mark_eV": -0.8}}, "states_at_the_fermi_level_per_eV_per_atom": 0.29, "mean_states_per_eV_per_atom_in_ranges_from_the_fermi_level": {"−1.5 to 0 eV": 1.23, "−0.3 to 0 eV": 0.38, "0 to 0.3 eV": 0.29, "0 to 1.5 eV": 0.34}, "shares_at_the_fermi_level_percent": {"Pd 4d": 42, "Pt 5d": 12, "Ge 4p": 11, "Ba 5d": 9, "Ge 4s": 1, "the rest": 24}, "states_at_the_fermi_level_per_eV_per_atom_of_its_element": {"Ba 5d": 0.14, "Pd 4d": 0.2, "Pt 5d": 0.35, "Ge 4s": 0.036, "Ge 4p": 0.32}}, "structure": {"cell": {"a": 12.128, "b": 5.505, "c": 8.631, "beta": 130.93}, "sites": [["Ba", "4i", 0.2676, 0, 0.8131], ["Pd", "4i", 0.2522, 0, 0.3975], ["Pd", "8j", 0.0149, 0.2488, 0.2795], ["Pt", "2a", 0, 0, 0], ["Ge", "2d", 0, 0.5, 0.5]], "relaxed_in": "r²SCAN", "starting_structure": "a calculated one from the Alexandria database"}, "ground_state": {"method": "r²SCAN", "program": "our DFT code", "energy_above_hull_meV_per_atom": 48, "magnetic_order": "none"}, "notes_on_the_results": {"notes": ["Within 1.5 eV of the Fermi level the density of states, per eV and atom and averaged over about 0.1 eV, is highest (2.52) at −1.45 eV. Within 1.5 eV of the Fermi level it is lowest (0.27) at +0.05 eV."]}, "run_times": {"this_property": ["Our DFT code, r²SCAN single point with density of states, 2 runs (10 atoms, 8×8×8 k-mesh, 14×14×14 k-mesh for the density of states): 71 to 80 s each on 16 vCPUs (AMD EPYC).", "Of these, the runs added for the analysis of the shells (methods run: r²SCAN) used 21 vCPU-minutes.", "Of these, the runs added for the analysis of the Fermi level (methods run: r²SCAN) used 19 vCPU-minutes.", "A calculation may also rest on runs that weren't added for it."]}}